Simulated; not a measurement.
{"formula": "CsTeF5", "space_group": "Pnma", "property": "Seebeck coefficient against doping and temperature", "of": {"carriers": "electrons"}, "method": {"name": "Boltzmann equation at a constant relaxation time, on HSE06's bands with spin–orbit coupling, as our own script fitted them to its levels and r²SCAN's", "program": "The DFT code and BoltzTraP2 26.3.1", "known_error": "In our only tests with gaps over 1 eV in r²SCAN, on three oxides and TiCoSb, whose gaps reach 2.2 eV, it fell short of all 14 measured coefficients, typically by a third. Our checks add no k-points between the lines that a note describes, so a value can occasionally be off by several times what they show, above all where many bands cross near an edge, as in a supercell."}, "notes": ["Each mass is that of one parabolic band with as many electrons and the same conductivity or Seebeck coefficient.", "The values without an axis are for grains of all orientations side by side.", "While one sign of carrier conducts, the coefficient depends on how the relaxation time changes with energy, and not on its length. The second set of values has scattering in proportion to the density of states, which in doped crystals missed measurements by more, nearly always falling short, and sometimes had the wrong sign.", "The highest power factor is sought among the dopings of 10¹⁷ to 10²¹ per cm³ that give the coefficient the carriers' own sign, and leave the Fermi level within 0.5 eV of the gap.", "Doping only moves the Fermi level in the static crystal's bands, which is crude at 10²¹ per cm³. Phonon drag and polarons are left out, and whether the crystal can be so doped or so heated isn't calculated.", "The remaining notes are on the crystal's structure and ground state.", "The gap of a halide in r²SCAN is typically 25 to 35% too narrow, by our tests."], "values": {"net_doping_per_cm3": [1e+18, 1e+19, 1e+20, 1e+21], "seebeck_coefficient_microvolt_per_K": {"300 K": [-500, -304, -129, -33], "600 K": [-593, -396, -207, -63], "900 K": [-646, -449, -255, -85]}, "seebeck_coefficient_with_scattering_by_density_of_states_microvolt_per_K": {"300 K": [-451, -257, -88, null], "600 K": [-537, -340, -152, -14], "900 K": [-587, -389, -196, -32]}, "seebeck_coefficient_by_axis_microvolt_per_K": {"a": {"300 K": [-498, -302, -128, null], "600 K": [-590, -392, -203, null], "900 K": [-641, -443, -249, null]}, "b": {"300 K": [-503, -307, -132, -41], "600 K": [-600, -402, -214, -75], "900 K": [-657, -459, -266, -99]}, "c": {"300 K": [-498, -303, -125, -22], "600 K": [-589, -392, -202, -50], "900 K": [-639, -441, -247, -73]}}, "conductivity_over_relaxation_time_1e18_per_ohm_m_s": {"300 K": [0.026, 0.26, 2.5, 20], "600 K": [0.024, 0.24, 2.3, 18], "900 K": [0.021, 0.21, 2.1, 16]}, "conductivity_over_relaxation_time_by_axis_1e18_per_ohm_m_s": {"a": {"300 K": [0.032, 0.32, 3.0, 22], "600 K": [0.029, 0.28, 2.7, null], "900 K": [0.025, 0.25, 2.4, null]}, "b": {"300 K": [0.027, 0.27, 2.7, 23], "600 K": [0.026, 0.26, 2.5, 22], "900 K": [0.024, 0.24, 2.4, 20]}, "c": {"300 K": [0.019, 0.19, 1.9, 14], "600 K": [0.018, 0.17, 1.7, 12], "900 K": [0.015, 0.15, 1.5, 10]}}, "fermi_level_above_the_conduction_band_bottom_eV": {"300 K": [-0.09, -0.02, 0.06, 0.29], "600 K": [-0.23, -0.11, 0.03, 0.27], "900 K": [-0.4, -0.22, -0.03, 0.25]}, "conductivity_mass_in_electron_masses": {"300 K": [1.1, 1.1, 1.1, 1.4], "600 K": [1.2, 1.2, 1.2, 1.6], "900 K": [1.3, 1.3, 1.4, 1.8]}, "seebeck_mass_in_electron_masses": {"300 K": [1.1, 1.1, 1.1, null], "600 K": [1.1, 1.1, 1.1, 1.1], "900 K": [1.1, 1.1, 1.1, 1.0]}, "highest_power_factor_over_relaxation_time_1e10_W_per_m_K2_s": {"300 K": 4.2, "600 K": 11, "900 K": 17}, "doping_at_that_power_factor_per_cm3": {"300 K": 9e+19, "600 K": 3e+20, "900 K": 3e+20}, "seebeck_coefficient_at_that_power_factor_microvolt_per_K": {"300 K": -139, "600 K": -142, "900 K": -163}, "gap_of_these_bands_eV": 6.32}, "structure": {"cell": {"a": 10.187, "b": 6.659, "c": 8.269}, "sites": [["Cs", "4c", 0.1693, 0.25, 0.1344], ["Te", "4c", 0.069, 0.25, 0.6381], ["F", "4c", 0.2496, 0.25, 0.6937], ["F", "8d", 0.0702, 0.0382, 0.8071], ["F", "8d", 0.136, 0.0468, 0.4809]], "relaxed_in": "r²SCAN", "starting_structure": "a calculated one from the Materials Project"}, "ground_state": {"method": "r²SCAN", "program": "dft", "energy_above_hull_meV_per_atom": 0, "magnetic_order": "none"}, "notes_on_the_results": {"notes": ["The bands are r²SCAN's, corrected by a fit to HSE06's own levels at 35 k-points. Near the edges the fit misses a point that is left out of it by about 1 meV, on average.", "The bands have a gap of 6.32 eV, against a gap of 5.41 eV in r²SCAN with spin–orbit coupling.", "Within 0.3 eV of their bottom, the conduction bands have minima at Γ (one valley).", "The sums count the calculated bands' states within 1.2 eV of the band edges, with BoltzTraP2's limit on the Fermi function's argument (fd._FD_XMAX) set to 60. For the second set, our script finds the mean squared velocity at each energy in bins of 0.005 meV, on up to eight randomly shifted k-meshes.", "BoltzTraP2 interpolated the bands from 196 k-points that symmetry leaves distinct, and misses further points near the edges by about 1 meV. The crystal's lattice planes lie up to 10.2 Å apart, so each k-point near a band edge was put on a line of 12 across the zone, at right angles to those planes. As a check, the sums were repeated with lines of half as many, and with a Fourier series that is smoother from one line to the next, each time with other random shifts. That changes the given tables of Seebeck coefficients and conductivities by 5% or less, with a coefficient's size taken as at least 86 μV/K and at most 500. Any that it changes by over 5%, or doesn't give, is null, as is an axis's coefficient wherever its conductivity is. So is any mass or power factor that rests on one, or itself changes by over 10%, or whose best doping isn't settled."]}, "run_times": {"this_property": ["r²SCAN+SOC single point with band energies, 4 runs (28 atoms, 24 k-points): from 13 s (bands at 5 k-points) to 93 s (bands at 43 k-points) on 16 vCPUs, summing to 3.2 min.", "Gaussian-process model of a hybrid's correction to the bands, 3 runs: 1 s each on 4 vCPUs (AMD EPYC), summing to 3 s.", "HSE06+SOC single point with band energies, 5 runs (28 atoms, 8 k-points, bands at 6 k-points, light settings): 2.4 to 4.6 min each on 32 vCPUs (Intel Xeon), summing to 15 min.", "r²SCAN+SOC single point with band energies, 2 runs (28 atoms, 24 k-points): 1.9 min (bands at 61 k-points) and 13 min (bands at 60 k-points) on 16 vCPUs (Intel Xeon).", "BoltzTraP2, band interpolation and Boltzmann transport, 3 runs (28 atoms, 10 bands): from 12 s (196 irreducible k-points) to 14 s (103 irreducible k-points) on 4 vCPUs (AMD EPYC), summing to 38 s.", "BoltzTraP2, band interpolation and search for valleys (28 atoms, 10 bands, 81 irreducible k-points): 2 s on 4 vCPUs (AMD EPYC).", "Together these used 13 vCPU-hours."]}}